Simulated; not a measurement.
{"formula": "Ta2Ni3Zn", "space_group": "P6_3/mmc", "property": "magnetic ground state among collinear orders", "method": {"name": "r²SCAN", "program": "dft", "known_error": "On metals with no moment on V to Ni or in an f shell in our tests, it told rightly whether a magnet has a net moment or is an antiferromagnet in 4 of 7, gave moments to 7 of 18 that have no magnetic order, and made weak magnets' moments several times too large. Its competing phases and elements may have used any of our builds. Put on one zero, their energies agreed within 0.13 meV per atom in nine of ten, but about one magnetic run in fifty ended in another state."}, "notes": ["The moments are spins alone, and a site's is that within a sphere whose radius is about 0.4 of its atom's shortest bond.", "The values with spin–orbit coupling rest on a further run, with no atom moved and the spins started along c. All the others leave it out.", "The polarisation is averaged over about 0.1 eV.", "Moments that are too large can reverse the polarisation's sign, as they do in iron.", "In our tests r²SCAN made most magnetic metals' net moments too large, a few by over half. A weak moment can be several times too large, and even a large one may not be real.", "The magnetic orders were compared without spin–orbit coupling, which is strong on Ta, and can change which is lowest."], "caution": "Some of these results are doubtful; see the notes after them.", "structure": {"cell": {"a": 4.842, "c": 7.731}, "sites": [["Ta", "4f", "1/3", "2/3", 0.0618], ["Ni", "6h", 0.8289, 0.6578, 0.25], ["Zn", "2a", 0, 0, 0]], "relaxed_in": "r²SCAN", "starting_structure": "a calculated one from the Alexandria database"}, "values": {"magnetic_order": "ferromagnetic", "kind_of_order_is_decided_in_this_method": false, "net_moment_μB_per_formula_unit": 1.77, "magnetisation_T": 0.26, "site_moments_μB": {"Ta": 0.37, "Ni": 0.27}, "spin_polarisation_at_fermi_level_percent": 18, "with_spin_orbit": {"sizes_of_spin_moments_μB": {"Ta": 0.37, "Ni": 0.27}, "net_spin_moment_μB_per_formula_unit": 1.76}, "without_it_on_the_same_k_points": {"sizes_of_spin_moments_μB": {"Ta": 0.38, "Ni": 0.27}, "net_spin_moment_μB_per_formula_unit": 1.78}, "list_of_orders": [{"order": "parallel spins", "energy_meV_per_magnetic_atom": 0}, {"order": "spins opposed in all of the Ni–Ta pairs at 2.77 Å (0.2 μB on Ta and 0.1 μB on Ni)", "energy_meV_per_magnetic_atom": 5.3}, {"order": "no moments", "energy_meV_per_magnetic_atom": 13.1}]}, "ground_state": {"method": "r²SCAN", "program": "dft", "energy_above_hull_meV_per_atom": 68}, "notes_on_the_results": {"notes": ["By their coarse meshes of k-points, the list's energies can be several meV off.", "The magnetic order is undecided, since the lowest states are too close to rank with confidence. One of them has opposed spins and no net moment, and the values are for another. DFT often gives a metal weak moments that the real one lacks, so this one's may not be real.", "This is the lowest state found from seven collinear starts. The list's distances and energies, per Ta or Ni atom, are from rougher runs with fewer k-points, on the structure relaxed from parallel spins. With the two compared states relaxed and with the full k-points, the best other state lies 3.8 meV per Ta or Ni atom higher."]}}